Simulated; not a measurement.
{"formula": "Rb3CaHg2Br9", "space_group": "P-3m1", "property": "relaxed structure and formation energy", "method": {"name": "r²SCAN+rVV10", "program": "dft"}, "notes": ["A learned potential took the relaxation's first steps, and DFT finished it. No distortion of lower symmetry was looked for, except any that an order of spins or orbitals brings, so the crystal may be unstable against one.", "The values with spin–orbit coupling rest on a further run, with no atom moved. All the others leave it out.", "The hull is built from a list of measured and predicted phases of these elements, in the same method. Most of those were relaxed by a learned potential and then loosely by DFT, which in a few left the potential's cell as it was.", "A label such as Rb1 counts that element's sites, in the structure's order.", "The formation energy is relative to bcc Rb, fcc Ca, solid Hg and solid Br₂.", "Our list of phases has no other structure of this formula, so none was compared."], "caution": "Some of these results are doubtful; see the notes after them.", "structure": {"cell": {"a": 7.86, "c": 9.629}, "sites": [["Rb", "1a", 0, 0, 0], ["Rb", "2d", "1/3", "2/3", 0.3281], ["Ca", "1b", 0, 0, 0.5], ["Hg", "2d", "1/3", "2/3", 0.8363], ["Br", "3e", 0.5, 0, 0], ["Br", "6i", 0.1683, 0.8317, 0.6691]], "relaxed_in": "r²SCAN+rVV10", "before_relaxation": {"source": "a calculated one from the Alexandria database", "space_group": "P-3m1", "cell": {"a": 8.017, "c": 9.83}, "sites": [["Rb", "1a", 0, 0, 0], ["Rb", "2d", "1/3", "2/3", 0.3279], ["Ca", "1b", 0, 0, 0.5], ["Hg", "2d", "1/3", "2/3", 0.8354], ["Br", "3e", 0.5, 0, 0], ["Br", "6i", 0.168, 0.832, 0.6686]]}}, "values": {"formation_energy_eV_per_atom": -1.449, "energy_above_hull_meV_per_atom": 62, "cohesive_energy_eV_per_atom": 2.75, "band_gap_eV": 0.98, "gap_is_direct": false, "least_direct_gap_eV": 1.01, "density_g_per_cm3": 4.57, "volume_Å3_per_atom": 34.34, "magnetic_order": "none", "formation_energy_with_spin_orbit_eV_per_atom": -1.444, "band_gap_with_spin_orbit_eV": 0.91, "least_direct_gap_with_spin_orbit_eV": 0.91, "dimensions_of_bonding": 3, "is_polar": false, "nearest_neighbours_Å": {"Hg–Br": 2.76, "Ca–Br": 2.81, "Rb–Br": 3.89}, "neighbours": {"Rb1": "12 Br at 3.93 Å [RbBr₁₂ cuboctahedron]", "Rb2": "12 Br (3 at 3.89, 6 at 3.93 and 3 at 3.98 Å) [RbBr₁₂ cuboctahedron]", "Ca": "6 Br at 2.81 Å [CaBr₆ octahedron]", "Hg": "6 Br at 2.76 Å [HgBr₆ octahedron]", "Br1": "2 Hg at 2.76 Å (180° apart) and 4 Rb (2 at 3.89 and 2 at 3.93 Å)", "Br2": "1 Hg at 2.76 Å, 1 Ca at 2.81 Å and 4 Rb (3 at 3.93 and 1 at 3.98 Å)"}, "lowest_mixture_of_other_formulas": [{"formula": "RbHgBr3", "space_group": "Pnma", "share_of_atoms": 0.667, "formation_energy_eV_per_atom": -1.157, "structure_is_by_analogy": true}, {"formula": "RbCaBr3", "space_group": "Cmcm", "share_of_atoms": 0.333, "formation_energy_eV_per_atom": -2.219, "structure_is_by_analogy": true}], "energy_above_that_mixture_meV_per_atom": 62}, "notes_on_the_results": {"notes": ["Through its 6 Br, Ca shares corners with 6 Hg. Through its 6 Br, Hg shares corners with 3 Ca and 3 Hg (Hg–Br–Hg 180°). That count leaves out Rb.", "No moments survive from a start with parallel spins.", "The band gap is indirect, from K to Γ. The least direct gap lies at Γ.", "At its size, the gap in r²SCAN+rVV10 is typically 20 to 40% too narrow, by our tests, and can be under half the real one."], "on_the_method": {"known_error": "On compounds with a large volume per atom in our tests, it missed measured formation enthalpies by 0.06 eV per atom and volumes by 1.7% on average. Its competing phases and elements may have used any of our builds. Put on one zero, their energies agreed within 0.13 meV per atom in nine of ten, but about one magnetic run in fifty ended in another state."}}, "run_times": {"relaxation_and_ground_state": ["The learned potential PET-MAD, first guess at the structure, which DFT may not use (15 atoms): 12 s on 4 vCPUs (AMD EPYC).", "r²SCAN+rVV10 single point, 2 runs (15 atoms): 14 s (36 k-points) and 25 s (18 k-points, spin-polarised) on 4 vCPUs (Intel Xeon).", "r²SCAN+rVV10 single point (15 atoms, 144 k-points): 11 s on 16 vCPUs (Intel Xeon).", "r²SCAN+rVV10 relaxation, 2 runs (15 atoms): 10 s (36 k-points, 6 steps) and 10 s (100 k-points, 2 steps) on 16 vCPUs (Intel Xeon).", "r²SCAN+rVV10 single point with band energies, 2 runs (15 atoms, 4×4×4 k-mesh): 7 s (bands at 39 k-points) and 8 s (bands at 13 k-points) on 16 vCPUs.", "r²SCAN+rVV10+SOC single point with band energies (15 atoms, 36 k-points, bands at 9 k-points): 20 s on 16 vCPUs (Intel Xeon).", "Together these used 21 vCPU-minutes."]}}